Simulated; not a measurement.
{"formula": "Rb2CdCr2O8·2H2O", "space_group": "P-1", "property": "Bader charges", "method": {"name": "r²SCAN, with Bader's analysis of the density", "program": "our DFT code", "known_error": "In our tests on over 100 crystals, our DFT code's and VASP's mean charges of an element differed by 0.01 e in the median, and by about 0.3 e at most, in perchlorates, where our DFT code's match a calculation with all the electrons."}, "notes": ["Sites are numbered by element in the order of the structure's list, and are given only where an element's atoms differ by 0.05 e or more.", "A Bader charge is not an oxidation state: in a salt it's usually smaller, and in an alloy it also counts how the atoms share the space.", "Our own script averages the atoms' charges, and gives any maximum of the density on a bond between two like atoms of a non-metal or metalloid to those atoms.", "The remaining notes are on the crystal's structure and ground state.", "In a chromate or an alkali metal's vanadate, the gap in r²SCAN can be too wide, as four were by 15 to 23% in our tests."], "values": {"mean_charges_e": {"Rb": 0.9, "Cd": 1.44, "Cr": 2.19, "O": -1.01, "H": 0.63}, "charges_of_unlike_sites_e": {"O1": -0.93, "O2": -0.99, "O3": -0.89, "O4": -0.98, "O5": -1.23, "O6": -1.25, "O7": -0.98, "O8": -0.99, "O9": -0.95, "O10": -0.96}, "mean_basin_volumes_Å3": {"Rb": 25.6, "Cd": 14.5, "Cr": 7.3, "O": 17.5, "H": 1.8}}, "structure": {"cell": {"a": 6.818, "b": 7.713, "c": 11.365, "alpha": 72.77, "beta": 75.24, "gamma": 69.06}, "sites": [["Rb", "2i", 0.2001, 0.2474, 0.0981], ["Rb", "2i", 0.2644, 0.73, 0.4215], ["Cd", "2i", 0.2489, 0.031, 0.7532], ["Cr", "2i", 0.2689, 0.2232, 0.4154], ["Cr", "2i", 0.2661, 0.7713, 0.0756], ["O", "2i", 0.0604, 0.3815, 0.3612], ["O", "2i", 0.1073, 0.8812, 0.1863], ["O", "2i", 0.1505, 0.6482, 0.0403], ["O", "2i", 0.19, 0.098, 0.5536], ["O", "2i", 0.2499, 0.7214, 0.7689], ["O", "2i", 0.2817, 0.3269, 0.7247], ["O", "2i", 0.3218, 0.9338, 0.9505], ["O", "2i", 0.393, 0.0792, 0.3183], ["O", "2i", 0.4315, 0.3286, 0.4256], ["O", "2i", 0.4901, 0.6336, 0.1248], ["H", "2i", 0.1544, 0.4347, 0.7064], ["H", "2i", 0.3154, 0.6299, 0.8386], ["H", "2i", 0.3431, 0.3481, 0.7866], ["H", "2i", 0.3588, 0.6923, 0.6955]], "relaxed_in": "r²SCAN", "starting_structure": "a calculated one from the Materials Project"}, "ground_state": {"method": "r²SCAN", "program": "our DFT code", "energy_above_hull_meV_per_atom": 0, "magnetic_order": "none"}, "run_times": {"this_property": ["Our DFT code, r²SCAN single point with Bader charges (38 atoms, 90 k-points): 39 s on 16 vCPUs (AMD EPYC)."]}}